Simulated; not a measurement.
{"formula": "HfZrO4", "space_group": "I4_1/a", "property": "Seebeck coefficient against doping and temperature", "of": {"carriers": "electrons"}, "method": {"name": "Boltzmann equation at a constant relaxation time, on r²SCAN's bands with spin–orbit coupling", "program": "The DFT code and BoltzTraP2 26.3.1", "known_error": "In our only tests with gaps over 1 eV in r²SCAN, on three oxides and TiCoSb, whose gaps reach 2.2 eV, it fell short of all 14 measured coefficients, typically by a third."}, "notes": ["BoltzTraP2 interpolated the bands from 332 k-points that symmetry leaves distinct, and misses further points near the edges by about 3 meV.", "Each mass is that of one parabolic band with as many electrons and the same conductivity or Seebeck coefficient.", "The values without an axis are for grains of all orientations side by side.", "While one sign of carrier conducts, the coefficient depends on how the relaxation time changes with energy, and not on its length. The second set of values has scattering in proportion to the density of states, which in doped crystals missed measurements by more, nearly always falling short, and sometimes had the wrong sign.", "Doping only moves the Fermi level in the static crystal's bands, which is crude at 10²¹ per cm³. Phonon drag and polarons are left out, and whether the crystal can be so doped or so heated isn't calculated.", "The remaining notes are on the crystal's structure and ground state.", "The gap in r²SCAN is typically 20 to 30% too narrow, by our tests."], "structure": {"origin_choice": 2, "cell": {"a": 5.076, "c": 10.43}, "sites": [["Hf", "4a", 0, 0.25, 0.125], ["Zr", "4b", 0, 0.25, 0.625], ["O", "16f", 0.2486, -0.0012, 0.7768]], "relaxed_in": "r²SCAN", "starting_structure": "a calculated one from the Materials Project"}, "values": {"net_doping_per_cm3": [1e+18, 1e+19, 1e+20, 1e+21], "seebeck_coefficient_microvolt_per_K": {"300 K": [-501, -306, -134, -92], "600 K": [-643, -447, -265, -149], "900 K": [-746, -548, -356, -192]}, "seebeck_coefficient_with_scattering_by_density_of_states_microvolt_per_K": {"300 K": [-444, -251, -84, 44], "600 K": [-544, -347, -158, -7], "900 K": [-622, -424, -230, -57]}, "seebeck_coefficient_by_axis_microvolt_per_K": {"a": {"300 K": [-501, -306, -134, -95], "600 K": [-645, -448, -266, -151], "900 K": [-747, -550, -357, -192]}, "c": {"300 K": [-501, -306, -133, -70], "600 K": [-632, -435, -252, -137], "900 K": [-738, -541, -349, -191]}}, "conductivity_over_relaxation_time_1e18_per_ohm_m_s": {"300 K": [0.029, 0.29, 2.7, 18], "600 K": [0.022, 0.22, 2.1, 15], "900 K": [0.015, 0.15, 1.5, 12]}, "conductivity_over_relaxation_time_by_axis_1e18_per_ohm_m_s": {"a": {"300 K": [0.038, 0.37, 3.5, 23], "600 K": [0.029, 0.29, 2.7, 20], "900 K": [0.02, 0.2, 1.9, 16]}, "c": {"300 K": [0.011, 0.11, 1.1, 6.0], "600 K": [0.0085, 0.085, 0.79, 5.2], "900 K": [0.0055, 0.055, 0.53, 4.2]}}, "fermi_level_above_the_conduction_band_bottom_eV": {"300 K": [-0.08, -0.02, 0.06, 0.21], "600 K": [-0.24, -0.12, 0.01, 0.17], "900 K": [-0.45, -0.27, -0.09, 0.11]}, "conductivity_mass_in_electron_masses": {"300 K": [0.98, 0.98, 1.0, 1.6], "600 K": [1.3, 1.3, 1.3, 1.9], "900 K": [1.9, 1.9, 1.9, 2.3]}, "seebeck_mass_in_electron_masses": {"300 K": [1.1, 1.1, 1.1, 3.3], "600 K": [1.6, 1.6, 1.8, 3.0], "900 K": [2.4, 2.4, 2.5, 3.0]}, "highest_power_factor_over_relaxation_time_1e10_W_per_m_K2_s": {"300 K": 15, "600 K": 34, "900 K": 45}, "doping_at_that_power_factor_per_cm3": {"300 K": 1e+21, "600 K": 1e+21, "900 K": 1e+21}, "seebeck_coefficient_at_that_power_factor_microvolt_per_K": {"300 K": -92, "600 K": -149, "900 K": -192}, "with_a_coefficient_of_at_least_100_microvolt_per_K": {"highest_power_factor_over_relaxation_time_1e10_W_per_m_K2_s": {"300 K": 5.1}, "doping_at_that_power_factor_per_cm3": {"300 K": 2e+20}, "seebeck_coefficient_at_that_power_factor_microvolt_per_K": {"300 K": -101}}, "gap_of_these_bands_eV": 4.87}, "ground_state": {"method": "r²SCAN", "program": "dft", "energy_above_hull_meV_per_atom": 38, "magnetic_order": "none"}, "notes_on_the_results": {"notes": ["The bands have a gap of 4.87 eV, against a gap of 4.87 eV without spin–orbit coupling.", "Within 0.3 eV of their bottom, the conduction bands have minima at Γ (one valley), at the zone-boundary point k = (0.5, 0.5, 0) (one valley, 0.21 eV higher), at Γ (one valley, 0.21 eV higher) and at the zone-boundary point k = (0.5, 0.5, 0) (2 valleys, 0.22 eV higher). Here k is in the reciprocal axes of the conventional cell. Valleys with a barrier of under 15 meV between them count as one.", "The highest power factor is sought among the dopings of 10¹⁷ to 10²¹ per cm³ that give the coefficient the carriers' own sign, and leave the Fermi level within 0.5 eV of the gap. At 300, 600 and 900 K it is still rising at one of those limits. At 300 K its coefficient is under 100 μV/K in size, so the carriers' own conduction of heat would leave a poor thermoelectric."]}, "run_times": {"this_property": ["r²SCAN+SOC single point with band energies, 3 runs (12 atoms, 75 k-points): from 12 s (bands at 49 k-points) to 27 s (bands at 275 k-points) on 16 vCPUs (AMD EPYC), summing to 51 s.", "BoltzTraP2, band interpolation and Boltzmann transport (12 atoms, 16 bands, 332 irreducible k-points): 11 s on 4 vCPUs (AMD EPYC).", "BoltzTraP2, band interpolation and search for valleys (12 atoms, 16 bands, 332 irreducible k-points): 5 s on 4 vCPUs (AMD EPYC).", "Together these used 15 vCPU-minutes."]}}